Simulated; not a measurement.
{"formula": "Na2AcNpO6", "space_group": "P2_1/c", "property": "orbital make-up of the electronic states", "method": {"name": "r²SCAN, with Löwdin's projections of the states", "program": "our DFT code", "known_error": "In our tests on 61 crystals, our DFT code and VASP agreed within 0.05 eV on a centre and 1 point on a share nine times in ten, but another choice of orbitals often changes a share by 10 to 60% of itself, and typically moves a centre by 0.1 eV, or by 0.3 for an early metal's d and 0.7 for a metal's p."}, "notes": ["Our DFT code projects the states on free atoms' orbitals, made orthogonal by Löwdin's method, and our own script averages over energy, so counts and shares are approximate.", "A shell's centre is the mean energy of the middle 80% of its filled states, over all its element's atoms, and its marks are the means around their 10% and 90% points. Its count includes its share of the bonds, so a formally empty shell has one too.", "What a shell has below the lowest energy that is counted, as in the 2s bands of N, O and F, is left out, so its count can be short.", "Energies are from the valence-band top, and states are counted down to −12 eV. A shell may have gaps between its marks, so its centre is a mean and needn't be a level. Weight in a distant band can pull a mark far out, and the centre too.", "In reality the 5f states of Np are much changed by spin–orbit coupling and by correlation, which are left out, so their figures are only a rough guide.", "The shares of the highest filled and the lowest empty state are means over any states that are degenerate with them. Those within 0.3 eV can differ, since a flatter band nearby can outweigh that state.", "The rest of the states lies in shells that aren't named, such as most elements' outer s, or in no orbital, as between the atoms. Most metals' empty p shells aren't projected on, so their neighbours' counts and shares take in part of that weight.", "The d shells of Ac and Np are wide enough to take in part of the neighbours' states, so their weight in the filled states can be too high.", "The f shell of Ac is empty in the free atom, so its count is mixed in from other states, and its weight in the filled states depends much on the projection.", "The remaining notes are on the crystal's structure and ground state.", "Where empty 5f levels set the gap, that in r²SCAN can be far narrower than a hybrid functional's, and we haven't tested it against measurement.", "With spin–orbit coupling a gap in r²SCAN is usually too narrow, so it needn't be nearer the real one than the gap without."], "values": {"filled_shells": {"Ac 6d": {"electrons_per_atom": 1.0, "centre_eV": -2.35, "lower_mark_eV": -3.5, "upper_mark_eV": -0.6}, "Ac 5f": {"electrons_per_atom": 0.5, "centre_eV": -1.7, "lower_mark_eV": -4.0, "upper_mark_eV": -0.3}, "Np 6d": {"electrons_per_atom": 1.8, "centre_eV": -3.07, "lower_mark_eV": -3.5, "upper_mark_eV": -2.4}, "Np 5f": {"electrons_per_atom": 3.5, "centre_eV": -1.88, "lower_mark_eV": -2.7, "upper_mark_eV": -0.4}, "O 2p": {"electrons_per_atom": 4.6, "centre_eV": -1.78, "lower_mark_eV": -3.3, "upper_mark_eV": -0.3}}, "shares_within_0.3_eV_of_the_valence_band_top_percent": {"O 2p": 82, "Np 5f": 8, "Ac 6d": 1, "Ac 5f": 1, "the rest": 8}, "shares_within_0.3_eV_of_the_conduction_band_bottom_percent": {"Np 5f": 99}, "shares_of_the_highest_filled_state_percent": {"O 2p": 79, "Np 5f": 8, "Ac 5f": 3, "the rest": 10}, "shares_of_the_lowest_empty_state_percent": {"Np 5f": 99}}, "structure": {"cell": {"a": 5.83, "b": 6.105, "c": 10.24, "beta": 124.34}, "sites": [["Na", "4e", 0.2332, 0.0379, 0.7338], ["Ac", "2a", 0, 0, 0], ["Np", "2d", 0.5, 0, 0.5], ["O", "4e", 0.1635, 0.1573, 0.4571], ["O", "4e", 0.2684, 0.7235, 0.419], ["O", "4e", 0.3939, 0.079, 0.2796]], "relaxed_in": "r²SCAN", "starting_structure": "a calculated one from the Alexandria database"}, "ground_state": {"method": "r²SCAN", "program": "our DFT code", "energy_above_hull_meV_per_atom": 47, "magnetic_order": "none"}, "run_times": {"this_property": ["Our DFT code, r²SCAN single point with density of states (20 atoms, 60 k-points, 630-point k-mesh for the density of states): 42 s on 16 vCPUs (Intel Xeon)."]}}